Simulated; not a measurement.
{"formula": "CH6F6N3P", "space_group": "R-3m", "property": "refractive index and optical absorption", "method": {"name": "r²SCAN+rVV10 by independent particles, moved to HSE06's gap, without excitons, local fields, phonons or spin–orbit coupling", "program": "dft", "known_error": "In our tests on three crystals of molecules or rare-gas atoms the refractive index was 6 to 9% too high, partly because their relaxed cells are denser than the measured ones."}, "notes": ["The onsets rest on HSE06's gap, which is too narrow in such crystals, and leave out excitons, which lower a real edge and so take back much of that error, or reverse it. In our two tests, that gap lay 0.3 and 0.4 eV above the measured edge of absorption.", "The remaining notes are on the crystal's structure and ground state.", "In a crystal of molecules, the gap in r²SCAN+rVV10 was typically 35 to 45% narrower than by G₀W₀ in our tests."], "values": {"refractive_index_at_long_wavelengths": 1.48, "electronic_permittivity": 2.18, "refractive_index_at_589_nm": 1.49, "refractive_index_at_589_nm_by_polarisation": {"across c": 1.53, "along c": 1.4}, "birefringence_at_long_wavelengths": 0.118, "birefringence_at_589_nm": 0.125, "abbe_number": 73, "onset_of_direct_absorption_at_1_per_μm_eV": 7.18, "onset_above_band_gap_eV": 0.1, "onset_of_direct_absorption_at_10_per_μm_eV": 7.4, "direct_absorption_at_589_nm_per_μm": 0, "efficiency_of_an_ideal_solar_cell_0.5_μm_thick_by_direct_absorption_percent": 0.0}, "structure": {"cell": {"a": 8.157, "c": 15.672}, "sites": [["C", "6c", 0, 0, 0.2473], ["H", "36i", 0.0248, 0.2613, 0.7519], ["P", "3a", 0, 0, 0], ["P", "3b", 0, 0, 0.5], ["N", "18h", 0.094, 0.906, 0.7528], ["F", "18h", 0.0934, 0.9066, 0.4404], ["F", "18h", 0.0936, 0.9064, 0.0596]], "relaxed_in": "r²SCAN+rVV10", "starting_structure": "a measured one from the Crystallography Open Database"}, "ground_state": {"method": "r²SCAN+rVV10", "program": "dft", "energy_above_hull_meV_per_atom": 0, "magnetic_order": "none"}, "notes_on_the_results": {"notes": ["Every transition is moved up by 1.14 eV, which makes the least direct gap 7.14 eV, as in HSE06. The band gap in HSE06 is 7.09 eV, and without phonons nothing is absorbed between the two.", "The transition across r²SCAN+rVV10's least direct gap, at Γ, is weak: its Kane energy 2|p|²/m is 0.92 eV, as a mean over polarisations (1.4 across c and 0.00 along c). That is summed over the 2 transitions within about 0.03 eV of the lowest. The first transition at that point whose mean Kane energy is 1 eV or more lies 0.28 eV higher.", "Some polarisation reaches 1 per μm at 7.16 eV, and at 7.80 eV all of them do, a spread of 0.63 eV. By axis, it is first reached at 7.16 eV across c and 7.80 eV along c.", "Up to 14 eV, the mean ε₂, smoothed by 0.1 eV, has peaks of 2.7 at 7.6 eV, 0.58 at 8.7 eV, 0.76 at 11.2 eV and 1.2 at 12.6 eV.", "The remaining notes are on the crystal's structure and ground state.", "Its volume ends 11% smaller and its cell's c ends 8% shorter than in the measured structure from which it began. The calculation leaves out thermal and zero-point expansion."]}, "run_times": {"this_property": ["HSE06 single point with band energies (34 atoms, 3×3×3 k-mesh, bands at 3 k-points): 22 s on 16 vCPUs (AMD EPYC).", "r²SCAN+rVV10 single point with independent-particle optics (34 atoms, 4×4×4 k-mesh, 154 bands, k·p interpolation between the k-points): 64 s on 4 vCPUs (AMD EPYC).", "r²SCAN+rVV10 single point with independent-particle optics (34 atoms, 4×4×4 k-mesh, 1 k-point for the optics, 57 empty bands): 28 s on 4 vCPUs (AMD EPYC).", "Together these used 12 vCPU-minutes."]}}